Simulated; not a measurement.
{"film": "amorphous MgAl₂O₄", "guest": "Sr", "charge": "+2", "method": "Plane-wave PAW DFT in our DFT code, at Γ, in fixed periodic cells with one added atom of the guest. Many starts were proposed by a learned potential, and r²SCAN found every structure here, with a cutoff of 330 eV, coarse grids and a held total spin. Energies are single points at those structures, with a free spin and the program's search for lower electronic states, in r²SCAN, r²SCAN+rVV10 and PBEsol at 570 eV, and in HSE06 and DD-PBE0 at 510 eV. (The cutoffs are smooth, and the program's warnings quote their upper ends, 10% higher.) Another method may prefer another site, spin or path than r²SCAN's. DD-PBE0 is PBE0 with 1/ε∞ of exact exchange, here 0.36. A full shell with a wide gap was tested for a magnetic state only in r²SCAN. There is no spin–orbit coupling, and no thermal or zero-point term. A cell's highest filled and lowest empty Kohn–Sham levels are given where they lie at the guest, shifted for its images, which can put them outside the gap.", "cells": "The film is modelled by 6 periodic cells, with no surface, which were chosen from 8 for a low energy and a wide gap. First the learned potential PET-MAD-S 1.6 quenched them from the melt at a median rate of about 60 K/ps, with springs to keep hot anions from pairing. r²SCAN, in an earlier build of our DFT code, then aged each by keeping whichever of over 100 local disturbances lowered it, and r²SCAN+rVV10 relaxed it to zero stress. This record uses 2 of them.", "check_against_measurements": "This film and charge haven't been checked. In the method's main check, which it missed, singly charged ions' barriers in SiO₂ and As₂Se₃ were about a quarter too low. Six looser comparisons were from 56% too low to 31% too high, and four disputed or doubtful measurements were missed by factors of 2 to 9.", "known_errors": "Cells' barriers scatter by a median 21% of their mean. A missed chain leaves a barrier too high, and a missed site too low. Searched twice as hard from another seed, 11 barriers under 2.8 eV moved by a mean of 7% (37% at worst). Higher ones are usually too high: 11 moved by a mean of 12% (39% at worst), mostly downwards. The RPA, at r²SCAN's structures, differed from 113 full shells' barriers by a mean of 4%, and VASP's r²SCAN from 14 barriers by 1%. In cells four times as large, 9 barriers at charge +1 moved by a mean of 1.4%, and 3 other saddles weren't found again. Real films have rarer and deeper traps, and other defects, than a few small cells do.", "film_alone": {"atoms_in_a_cell": {"Al": 30, "Mg": 15, "O": 60}, "density_g_per_cm3": 3.11, "r²SCAN_permittivity_at_Γ_as_a_median_of_three_cells": {"static": 8.49, "optical": 2.79}, "gap_at_Γ_eV": {"r²SCAN": 4.29, "r²SCAN+rVV10": 4.22, "PBEsol": 3.54, "HSE06": 5.33, "DD-PBE0": 7.17}}, "definitions": "A cell's barrier is the highest top on the lowest chain of hops found that takes the guest from its lowest site to a site at least 10 Å away, and counts from the lowest site. The search, in r²SCAN, pulled the guest from the low sites in many directions, ran elastic bands between some of them, converged the saddles that mattered, and relaxed to both sides of each. The other methods were run only at the first site and r²SCAN's one or two highest tops, so they can miss their own highest. It's that atom's own barrier, with no field and no other defect. The charge is the whole cell's, and the barrier has no correction for its images. The film's strain energy is that of its atoms as they stand, with the guest taken away, over the untouched film. Its lasting change compares the last site with the first, each emptied and relaxed. Two of the film's atoms count as bonded up to 0.33 Å over their covalent radii's sum, unless both are Si, Ge, B or P and they share two or more N, O or C neighbours. A bond is listed as broken or made only if their distance also changes by over 0.5 Å, and a metal's contacts with metals, Si or Ge aren't listed.", "this_charge's_mean_energy_over_the_stablest_at_mid-gap_eV": {"r²SCAN": 0.0, "HSE06": 0.0}, "mean_barrier_eV": {"r²SCAN": 4.46, "r²SCAN+rVV10": 4.48, "PBEsol": 4.22, "HSE06": 4.37, "DD-PBE0": 4.39}, "methods_spread_percent_of_r²SCAN's": 6, "methods_agree_on_the_cells'_order": true, "rates": {"about": "log₁₀ of the rate a second of such a move, from each method's mean barrier, with an assumed prefactor of 10¹³ a second, no field, and the film and the charge unchanged. An error of 0.2 eV is 1.5 powers of ten at 400 °C.", "100 °C": {"r²SCAN": -47.2, "r²SCAN+rVV10": -47.5, "PBEsol": -44.0, "HSE06": -46.0, "DD-PBE0": -46.3, "r²SCAN's_slowest_and_fastest_cells": [-50.0, -44.5]}, "400 °C": {"r²SCAN": -20.4, "r²SCAN+rVV10": -20.5, "PBEsol": -18.6, "HSE06": -19.7, "DD-PBE0": -19.9, "r²SCAN's_slowest_and_fastest_cells": [-22.0, -18.9]}}, "by_cell": {"cell 1": {"search": "6 paths that a learned potential proposed, 466 pulls and 17 bands met 166 sites and 43 converged saddles, in 17,881 force calls, of which the last 4,034 gained little or nothing.", "barrier_eV": {"r²SCAN": 4.25, "r²SCAN+rVV10": 4.26, "PBEsol": 4.06, "HSE06": 4.18, "DD-PBE0": 4.22}, "r²SCAN": {"lowest_site": {"film's_bonds_changed": {"broken": {"Al–O": 2, "Mg–O": 8}, "made": {"Al–O": 4, "Mg–O": 8}}, "neighbours_Å": "O 2.40, O 2.43, O 2.47, O 2.56, O 2.71, O 2.73, O 2.86, O 3.11", "guest's_Bader_charge_e": 1.63, "cell's_moment_μB": 0, "film's_strain_energy_eV": 3.57, "atoms_within_3.6_Å_of_the_guest_xyz": "O 2.09 1.10 -0.39; O -1.09 -1.90 1.07; O -2.46 0.22 0.16; O 0.88 -0.51 2.35; O -0.31 2.42 -1.16; O -0.72 -1.93 -1.80; O 0.74 2.36 1.43; Al 1.24 2.67 -0.31; O 0.98 -0.14 -2.95; Al -2.70 -1.40 0.76; Al 0.30 -2.29 2.15; Al 0.82 -1.89 -2.63; Mg -1.93 1.87 -2.10; Mg -0.88 -3.28 -0.37; O 3.08 -1.36 0.66; Mg 2.41 1.14 -2.35; O 0.78 -3.40 0.81; Al 0.41 0.78 3.48"}, "highest_top": {"distance_from_the_lowest_site_Å": 8.6, "film's_bonds_changed_since_then": {"broken": {"Al–O": 6, "Mg–O": 14}, "made": {"Al–O": 3, "Mg–O": 13}}, "neighbours_Å": "O 2.21, O 2.36, O 2.44, O 2.45, O 2.57, Al 2.77, O 3.09, O 3.14", "guest's_Bader_charge_e": 1.56, "cell's_moment_μB": 0, "film's_strain_energy_eV": 6.04, "atoms_within_3.6_Å_of_the_guest_xyz": "O -1.31 -1.00 1.48; O 0.36 2.33 -0.13; O 2.14 -0.66 0.97; O -1.94 -0.88 -1.21; O 1.19 -0.62 -2.19; Al 2.53 -0.72 -0.87; Al -1.03 2.50 -1.25; O -2.42 1.92 -0.13; Al -2.35 -1.98 0.48; O -1.52 1.29 -2.43; O 2.72 1.08 -1.15; O 1.76 -2.47 -0.89; Al -3.11 0.39 -0.74; Al -1.42 0.00 2.89; Al 2.09 2.53 -0.45; Mg 1.84 -2.55 1.11; Al -1.47 -0.46 -2.99; Mg -0.29 2.99 1.62; O -1.33 1.74 2.67; Al 0.77 -2.41 -2.52"}, "hops": [{"top_eV": 3.75, "neighbours_at_the_top_Å": "O 2.33, O 2.35, O 2.42, O 2.47, O 2.51, O 2.62, O 2.74, Mg 2.84", "next_site_eV": 1.32, "neighbours_there_Å": "O 2.34, O 2.36, O 2.41, O 2.66, O 2.79, O 2.88, O 3.20", "guest_moves_Å": 3.3, "film's_largest_move_Å": 4.3, "lesser_sites_passed": 5}, {"top_eV": 3.55, "neighbours_at_the_top_Å": "O 2.31, O 2.45, O 2.46, O 2.48, O 2.62, Mg 2.71, O 2.71", "next_site_eV": 0.96, "neighbours_there_Å": "O 2.36, O 2.40, O 2.56, O 2.57, O 2.69, O 2.92, O 2.96", "guest_moves_Å": 0.5, "film's_largest_move_Å": 4.6, "lesser_sites_passed": 1}, {"top_eV": 2.08, "neighbours_at_the_top_Å": "O 2.40, O 2.42, O 2.51, O 2.53, O 2.61, O 2.69", "next_site_eV": 1.11, "neighbours_there_Å": "O 2.33, O 2.40, O 2.45, O 2.58, O 2.63, O 2.68, O 2.90, O 3.07, O 3.12", "guest_moves_Å": 1.7, "film's_largest_move_Å": 4.1, "lesser_sites_passed": 4}, {"top_eV": 3.39, "neighbours_at_the_top_Å": "O 2.29, O 2.45, O 2.45, O 2.45, O 2.56, O 2.71, Mg 2.79, O 2.80, O 3.12", "next_site_eV": 1.61, "neighbours_there_Å": "O 2.28, O 2.36, O 2.46, O 2.58, O 2.58, O 2.79, O 2.85, O 2.88", "guest_moves_Å": 0.6, "film's_largest_move_Å": 3.0, "lesser_sites_passed": 1}, {"top_eV": 4.25, "neighbours_at_the_top_Å": "O 2.21, O 2.36, O 2.44, O 2.45, O 2.57, Al 2.77, O 3.09, O 3.14", "next_site_eV": 1.12, "neighbours_there_Å": "O 2.30, O 2.37, O 2.40, O 2.55, Al 2.64, O 2.67, O 2.76, O 2.87", "guest_moves_Å": 3.9, "film's_largest_move_Å": 3.0, "lesser_sites_passed": 3}, {"top_eV": 2.84, "neighbours_at_the_top_Å": "O 2.21, O 2.38, O 2.42, O 2.50, O 2.51, Mg 2.67, O 2.72, O 3.14", "next_site_eV": 2.83, "neighbours_there_Å": "O 2.22, O 2.39, O 2.43, O 2.47, O 2.58, O 2.59, Mg 2.71, O 2.94, O 3.14, O 3.18", "guest_moves_Å": 5.4, "film's_largest_move_Å": 1.8, "lesser_sites_passed": 8}], "film's_bonds_changed_at_the_end": {"broken": {"Al–O": 3, "Mg–O": 7}, "made": {"Al–O": 4, "Mg–O": 10}}, "lasting_change_in_the_film_eV": -0.65}}, "cell 2": {"search": "5 paths that a learned potential proposed, 194 pulls and 6 bands met 89 sites and 33 converged saddles, in 8,871 force calls, of which the last 4,846 gained little or nothing.", "barrier_eV": {"r²SCAN": 4.67, "r²SCAN+rVV10": 4.69, "PBEsol": 4.39, "HSE06": 4.56, "DD-PBE0": 4.56}, "r²SCAN": {"lowest_site": {"film's_bonds_changed": "none", "neighbours_Å": "O 2.52, O 2.56, O 2.56, O 2.62, O 2.78, O 2.82, O 2.84, O 2.93, O 3.11", "guest's_Bader_charge_e": 1.64, "cell's_moment_μB": 0, "film's_strain_energy_eV": 1.82, "atoms_within_3.6_Å_of_the_guest_xyz": "O 1.53 2.01 0.13; O -0.02 1.00 2.35; O -1.13 0.45 -2.26; O 0.08 -2.06 -1.62; O 1.47 0.58 -2.29; O -2.54 1.22 0.03; O 0.76 -2.48 1.14; O 2.59 -1.29 -0.46; O -2.17 -1.09 1.94; Al -1.24 -1.32 -2.56; Mg 1.95 1.56 2.10; Mg -3.18 -0.68 0.28; Mg 1.83 -1.44 -2.34; Al 2.41 1.75 -1.45; Al 2.40 -1.90 1.29; O -2.58 -1.64 -1.33; Al -2.49 1.40 -1.72; Al 0.47 -3.28 -0.42; Al -1.23 -0.07 3.11; O 3.13 -0.15 1.63"}, "highest_top": {"distance_from_the_lowest_site_Å": 10.3, "film's_bonds_changed_since_then": {"broken": {"Al–O": 2, "Mg–O": 5}, "made": {"Al–O": 1, "Mg–O": 3}}, "neighbours_Å": "O 2.31, O 2.35, O 2.40, O 2.40, O 2.48, O 2.69, Mg 2.81, O 2.85, O 2.87", "guest's_Bader_charge_e": 1.53, "cell's_moment_μB": 0, "film's_strain_energy_eV": 5.15, "atoms_within_3.6_Å_of_the_guest_xyz": "O 0.35 1.47 1.74; O -1.28 0.85 -1.78; O -1.80 -1.54 -0.40; O 2.18 -0.46 0.92; O -0.86 -1.05 2.08; O 1.17 -2.37 -0.54; Mg 0.88 -2.05 1.70; Mg 0.43 0.82 -2.69; O 1.95 -0.41 -2.04; O -0.23 2.83 -0.40; Al -2.73 0.00 -1.12; Mg 2.19 1.76 1.17; Al 2.97 -0.79 -0.59; Al -0.78 0.60 2.99; Al -0.79 2.81 1.32; O 2.33 2.12 -0.81; Al -2.26 -2.14 1.33; Al -1.76 2.67 -1.28; O -3.41 0.51 0.52; Al 1.23 -2.15 -2.46; Mg -0.78 -3.36 -0.88"}, "hops": [{"top_eV": 4.08, "neighbours_at_the_top_Å": "O 2.25, O 2.31, O 2.53, O 2.54, O 2.87, O 3.06", "next_site_eV": 2.44, "neighbours_there_Å": "O 2.35, O 2.36, O 2.42, O 2.55, O 2.65, O 2.70, O 3.02", "guest_moves_Å": 3.9, "film's_largest_move_Å": 2.2, "lesser_sites_passed": 4}, {"top_eV": 3.34, "neighbours_at_the_top_Å": "O 2.29, O 2.32, O 2.40, O 2.59, O 2.76, O 3.04", "next_site_eV": 3.15, "neighbours_there_Å": "O 2.28, O 2.33, O 2.40, O 2.63, O 2.68, O 3.16", "guest_moves_Å": 0.3, "film's_largest_move_Å": 1.3, "lesser_sites_passed": 1}, {"top_eV": 4.66, "neighbours_at_the_top_Å": "O 2.27, O 2.30, O 2.38, O 2.44, O 2.48, Al 2.67, O 2.74, O 2.85", "next_site_eV": 3.74, "neighbours_there_Å": "O 2.34, O 2.35, O 2.37, O 2.42, O 2.54, O 2.54", "guest_moves_Å": 4.0, "film's_largest_move_Å": 2.4, "lesser_sites_passed": 6}, {"top_eV": 4.66, "neighbours_at_the_top_Å": "O 2.27, O 2.31, O 2.37, O 2.46, O 2.66, O 2.67, O 3.12", "next_site_eV": 3.71, "neighbours_there_Å": "O 2.30, O 2.31, O 2.38, O 2.39, O 2.52, O 2.98", "guest_moves_Å": 1.7, "film's_largest_move_Å": 2.1, "lesser_sites_passed": 4}, {"top_eV": 3.96, "neighbours_at_the_top_Å": "O 2.31, O 2.31, O 2.38, O 2.38, O 2.58, O 2.77, O 3.06", "next_site_eV": 2.25, "neighbours_there_Å": "O 2.28, O 2.35, O 2.38, O 2.40, O 2.48, O 2.93, O 3.20", "guest_moves_Å": 0.1, "film's_largest_move_Å": 2.7}, {"top_eV": 4.67, "neighbours_at_the_top_Å": "O 2.31, O 2.35, O 2.40, O 2.40, O 2.48, O 2.69, Mg 2.81, O 2.85, O 2.87", "next_site_eV": 4.03, "neighbours_there_Å": "O 2.29, O 2.30, O 2.37, O 2.47, O 2.52, O 2.54, Mg 2.77, O 2.88, Mg 2.89", "guest_moves_Å": 2.7, "film's_largest_move_Å": 3.1}], "film's_bonds_changed_at_the_end": {"broken": {"Al–O": 2, "Mg–O": 3}, "made": {"Al–O": 2, "Mg–O": 2}}, "lasting_change_in_the_film_eV": 0.0}}}, "doubts": ["Some of these results are doubtful; see the notes after them."], "notes_on_the_results": {"doubts": ["In cell 1 the guest leaves the film damaged, so a lower way probably exists, which may be a collective one.", "In cell 2 the guest leaves the film damaged, so a lower way probably exists, which may be a collective one."]}, "run_times": ["further relaxations at one charge, in r²SCAN at the searches' cutoff, in our DFT code, 2 runs (106 atoms): 41 to 50 s each on one H100.", "a stretch of the search for hops, in r²SCAN at the searches' cutoff, in our DFT code, 4 runs (106 atoms): 280 to 1,283 s each on one H100.", "searches for saddles and their ends with a learned potential, and not DFT, 4 runs (106 atoms): 251 to 405 s each on one shared H100.", "saddles from proposed paths, in r²SCAN at the searches' cutoff, in our DFT code, 2 runs (106 atoms): 109 to 141 s each on one H100.", "bands that could complete a lower chain, in r²SCAN at the searches' cutoff, in our DFT code (106 atoms): 37 s on one H100.", "single points in r²SCAN, with the search for lower states, in our DFT code, 8 runs (105 to 106 atoms): 40 to 376 s each on 8 vCPUs (AMD EPYC 9755).", "single points in r²SCAN, then r²SCAN+rVV10, then PBEsol, with the search for lower states, in our DFT code, 5 runs (106 atoms): 66 to 90 s each on 8 vCPUs (AMD EPYC 9755).", "single points in HSE06, then DD-PBE0, with the search for lower states, in our DFT code, 5 runs (106 atoms): 14 to 32 s each on one H100.", "relaxations of the film with the guest taken out, in r²SCAN at the searches' cutoff, in our DFT code, 2 runs (105 atoms): 199 to 254 s each on 4 vCPUs (AMD EPYC 9755)."]}